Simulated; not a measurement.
{"material": "Al on ZnTe(110)", "family": "semiconductors under one contact", "design": {"semiconductor": "ZnTe", "face": "(110)", "contact": "Al"}, "name": "Al on ZnTe(110)", "semiconductor": "ZnTe", "semiconductor_face": "(110)", "contact": "Al", "contact_structure": "fcc", "contact_space_group": "Fm-3m", "spin": "none, so any magnetic order is left out", "terminating_element": null, "segregated_element": null, "method": "Periodic cells of alternating semiconductor and contact, each with two interfaces and its own orientation of the contact, which takes the strain. The learned potential PET-MAD chose each cell's endings and arrangement. Our DFT code then relaxed all but the semiconductor's middle in r²SCAN (PAW, 480 eV). A barrier joins r²SCAN's Fermi level to the bulk's HSE06 band edges through the electrostatic potential in that middle, with spin–orbit coupling in the valence edge. It and the interface energy are means of the cell's two interfaces. The interface energy is against the bulk semiconductor and the strained contact, whose strain energy is the learned potential's, at the chemical potentials given, and against the pure element for any added atoms. A relaxation has settled once its forces are under 0.12 eV/Å and the next step promises under 0.03 eV, or once they are under 0.35 eV/Å and two steps have gained under 0.03 eV.", "check_against_measurements": {"summary": "The calculated electron barriers were compared with 84 published values, for cleanly laid metals and a few silicides on 16 semiconductors, and their difference between two semiconductors under one contact was 0.42 eV off (root mean square), or 0.38 eV without two partly finished cases. Diamond, SiC, GaN and ZnO were then set aside, as their barriers had been 0.6 to 1.2 eV off in separate checks of changing the contact, and on the other eleven it was 0.30 eV off, against 0.58 eV for predicting none, with barriers that were 0.16 eV too low on average, and nearly 0.4 eV on ZnS, ZnTe and CdTe. The difference between two contacts on one III–V crystal was worse than predicting none, and so was that between two nitrides or other such compounds on Si or Ge. On Ge, counting a later comparison, six of the seven contacts that were calculated under 0.35 eV measure 0.49 to 0.60. The ordered alloys, InAs, GaSb, AlSb, AlP, BP, BAs, BeTe, CdSe, the polar faces of CdS, compound contacts on any of these but Si and Ge, hole barriers, interface energies and the effect of changing the face are unchecked.", "properties": {"electron barrier": {"bar": "missed, with an error in a change of 0.42 eV, against a bar of 0.40 and 1.50 for predicting no change, once two partly finished cases are counted", "least_change_taken_as_resolved": "0.45 eV"}}, "failed": {"a barrier's change between two contacts on one III–V crystal": "an error in a change of 0.22 eV, against a bar of 0.40 and 0.17 for predicting no change", "a barrier's change between two nitrides or other such compounds on Si or Ge": "an error in a change of 0.36 eV, against a bar of 0.40 and 0.26 for predicting no change"}}, "notes": ["every interface is clean and at 0 K; the search lets the outer 3 to 4 Å of each crystal mix, which for a reactive metal can take up most or all of the contact, as that may be only 11 Å thick", "the search is short and can miss the lowest arrangement, and the barriers have no image lowering or band bending", "the k-mesh is shifted to leave out the zone's centre, so states at a band's very edge aren't sampled; a negative barrier means that the Fermi level lies in the band, and its size is rough", "VASP supplied the band edges' small steps from the k-mesh to the true extrema, and the spin–orbit shift"], "caution": "Some of these results are doubtful; see the notes after them.", "electron_barrier_eV": 1.1, "hole_barrier_eV": 0.85, "hse06_band_gap_eV": 1.96, "interface_energy_J_per_m2": 0.83, "values_are": "means over the cells", "cells_without_a_result": 0, "barrier_standard_error_eV": 0.07, "barrier_standard_error_is": "from the 0.14 eV by which such a contact's cells usually scatter", "chemical_potentials_against_the_elements_eV": {"Zn": -0.57, "Te": -0.57, "Al": 0.0}, "cells": [{"contact_face": "(100)", "contact_strains_percent": [2.7, -3.1], "area_angstrom2": 79.3, "formula": "Al69Te36Zn30", "electron_barrier_eV": 1.15, "hole_barrier_eV": 0.81, "interface_energy_J_per_m2": 0.85, "rough_electron_barriers_at_the_semiconductors_upper_and_lower_faces_from_the_field_in_its_middle_eV": [1.26, 1.04], "k_mesh": [4, 2, 1], "largest_force_eV_per_angstrom": 0.076, "relaxation_settled": true, "thickest_mixed_layer_angstrom": 0.2, "contact_atoms": 69, "contact_atoms_over_3.6_angstrom_from_the_semiconductors": 51, "structure_from_the_learned_potential": {"lattice_angstrom": [[0.0, 6.115, 0.0], [-12.971, 0.0, 0.0], [2.276, -0.091, 39.537]], "species": ["Al", "Al", "Al", "Al", "Al", "Al", "Al", "Al", "Al", "Al", "Al", "Al", "Al", "Al", "Al", "Al", "Al", "Al", "Te", "Al", "Te", "Te", "Te", "Zn", "Te", "Te", "Zn", "Zn", "Zn", "Te", "Te", "Zn", "Te", "Zn", "Te", "Te", "Te", "Zn", "Zn", "Zn", "Te", "Te", "Te", "Zn", "Zn", "Zn", "Te", "Te", "Te", "Zn", "Zn", "Zn", "Te", "Te", "Te", "Zn", "Zn", "Zn", "Te", "Te", "Te", "Zn", "Zn", "Zn", "Te", "Te", "Te", "Zn", "Zn", "Zn", "Te", "Te", "Te", "Zn", "Zn", "Zn", "Zn", "Zn", "Zn", "Te", "Te", "Te", "Te", "Te", "Te", "Al", "Al", "Al", "Al", "Al", "Al", "Al", "Al", "Al", "Al", "Al", "Al", "Al", "Al", "Al", "Al", "Al", "Al", "Al", "Al", "Al", "Al", "Al", "Al", "Al", "Al", "Al", "Al", "Al", "Al", "Al", "Al", "Al", "Al", "Al", "Al", "Al", "Al", "Al", "Al", "Al", "Al", "Al", "Al", "Al", "Al", "Al", "Al", "Al", "Al"], "cartesian_positions_angstrom": [[-8.431, 3.774, -15.75], [-9.783, 0.099, -15.748], [-11.06, 2.54, -15.736], [-1.973, 3.706, -15.724], [-0.661, 1.289, -15.693], [-4.588, 2.527, -15.687], [-7.143, 1.347, -15.691], [-5.813, 5.108, -15.69], [-3.293, 0.136, -15.681], [-12.322, 4.994, -15.675], [-9.236, 1.88, -13.793], [-1.41, 5.594, -13.775], [-6.482, 3.226, -13.751], [-10.279, 4.439, -13.747], [-7.764, 5.607, -13.697], [-12.962, 3.006, -13.722], [-3.788, 4.158, -13.688], [-12.308, 5.288, -12.214], [-2.433, 2.023, -12.133], [-4.217, 6.078, -11.966], [-11.22, 1.622, -11.882], [-6.526, 1.366, -11.762], [-8.689, 4.636, -9.94], [-2.187, 3.112, -9.733], [-12.939, 4.562, -9.681], [-4.35, 4.658, -9.657], [-6.59, 3.124, -9.638], [-10.734, 3.053, -9.598], [-8.635, 5.98, -7.655], [-2.16, 1.557, -7.599], [-6.525, 1.522, -7.554], [-12.96, 0.048, -7.526], [-10.766, 1.472, -7.53], [-4.338, 0.071, -7.491], [0.0, 4.586, -5.405], [-8.647, 4.586, -5.405], [-4.324, 4.586, -5.405], [-10.809, 3.057, -5.405], [-6.486, 3.057, -5.405], [-2.162, 3.057, -5.405], [-10.809, 1.529, -3.243], [-6.486, 1.529, -3.243], [-2.162, 1.529, -3.243], [-8.647, 0.0, -3.243], [-4.324, 0.0, -3.243], [0.0, 0.0, -3.243], [-8.647, 4.586, -1.081], [-4.324, 4.586, -1.081], [0.0, 4.586, -1.081], [-6.486, 3.057, -1.081], [-2.162, 3.057, -1.081], [-10.809, 3.057, -1.081], [-6.486, 1.529, 1.081], [-2.162, 1.529, 1.081], [-10.809, 1.529, 1.081], [-4.324, 0.0, 1.081], [0.0, 0.0, 1.081], [-8.647, 0.0, 1.081], [-4.324, 4.586, 3.243], [0.0, 4.586, 3.243], [-8.647, 4.586, 3.243], [-2.162, 3.057, 3.243], [-10.809, 3.057, 3.243], [-6.486, 3.057, 3.243], [-2.162, 1.529, 5.405], [-10.809, 1.529, 5.405], [-6.486, 1.529, 5.405], [0.0, 0.0, 5.405], [-8.647, 0.0, 5.405], [-4.324, 0.0, 5.405], [-0.016, 4.54, 7.503], [-4.322, 4.574, 7.546], [-8.623, 4.572, 7.577], [-10.802, 3.078, 7.571], [-2.173, 3.005, 7.593], [-6.472, 3.009, 7.608], [-4.312, 0.266, 9.444], [-0.148, 0.052, 9.544], [-8.459, 0.094, 9.629], [-10.808, 1.394, 9.708], [-2.15, 1.673, 9.85], [-6.439, 1.706, 9.897], [-12.95, 4.408, 11.593], [-4.018, 4.931, 11.844], [-8.11, 4.793, 11.971], [-11.414, 2.002, 12.255], [-5.983, 5.504, 13.669], [-9.664, 3.297, 13.594], [-9.318, 0.511, 13.702], [-3.045, 0.666, 13.718], [-11.856, 5.637, 13.724], [-0.555, 1.754, 13.796], [-6.91, 1.958, 13.8], [-4.352, 2.977, 13.79], [-1.717, 4.297, 13.724], [-12.656, 3.686, 15.662], [-6.183, 3.707, 15.753], [-3.614, 4.891, 15.729], [-4.934, 1.145, 15.773], [-10.075, 4.895, 15.764], [-11.332, 1.326, 15.776], [-0.992, 6.092, 15.722], [-7.558, 6.107, 15.836], [-2.334, 2.45, 15.797], [-8.704, 2.481, 15.894], [-10.734, 3.093, 17.809], [-9.437, 0.62, 17.814], [-8.123, 4.293, 17.829], [-0.34, 1.858, 17.765], [-12.024, 5.527, 17.732], [-4.264, 3.049, 17.768], [-2.93, 0.606, 17.772], [-1.642, 4.282, 17.727], [-6.816, 1.839, 17.827], [-5.526, 5.505, 17.798], [-11.393, 1.22, 19.804], [-10.078, 4.906, 19.806], [-8.79, 2.441, 19.816], [-0.989, 6.114, 19.765], [-12.674, 3.683, 19.79], [-4.864, 1.241, 19.812], [-3.579, 4.888, 19.782], [-2.284, 2.464, 19.78], [-7.47, 6.138, 19.82], [-6.175, 3.679, 19.816], [-12.045, 5.499, 21.826], [-10.721, 3.072, 21.811], [-9.452, 0.607, 21.828], [-1.624, 4.287, 21.828], [-0.346, 1.822, 21.812], [-5.53, 5.524, 21.806], [-4.189, 3.104, 21.836], [-2.947, 0.625, 21.784], [-8.132, 4.276, 21.794], [-6.804, 1.849, 21.826]]}, "structure_relaxed_in_r2scan": {"lattice_angstrom": [[0.0, 6.115, 0.0], [-12.971, 0.0, 0.0], [2.206, -0.038, 39.661]], "species": ["Al", "Al", "Al", "Al", "Al", "Al", "Al", "Al", "Al", "Al", "Al", "Al", "Al", "Al", "Al", "Al", "Al", "Al", "Te", "Al", "Te", "Te", "Te", "Zn", "Te", "Te", "Zn", "Zn", "Zn", "Te", "Te", "Zn", "Te", "Zn", "Te", "Te", "Te", "Zn", "Zn", "Zn", "Te", "Te", "Te", "Zn", "Zn", "Zn", "Te", "Te", "Te", "Zn", "Zn", "Zn", "Te", "Te", "Te", "Zn", "Zn", "Zn", "Te", "Te", "Te", "Zn", "Zn", "Zn", "Te", "Te", "Te", "Zn", "Zn", "Zn", "Te", "Te", "Te", "Zn", "Zn", "Zn", "Zn", "Zn", "Zn", "Te", "Te", "Te", "Te", "Te", "Te", "Al", "Al", "Al", "Al", "Al", "Al", "Al", "Al", "Al", "Al", "Al", "Al", "Al", "Al", "Al", "Al", "Al", "Al", "Al", "Al", "Al", "Al", "Al", "Al", "Al", "Al", "Al", "Al", "Al", "Al", "Al", "Al", "Al", "Al", "Al", "Al", "Al", "Al", "Al", "Al", "Al", "Al", "Al", "Al", "Al", "Al", "Al", "Al", "Al", "Al"], "cartesian_positions_angstrom": [[-8.426, 3.774, -15.756], [-9.782, 0.079, -15.749], [-11.06, 2.507, -15.752], [-1.986, 3.667, -15.709], [-0.669, 1.26, -15.726], [-4.597, 2.525, -15.674], [-7.127, 1.325, -15.722], [-5.79, 5.093, -15.664], [-3.282, 0.121, -15.71], [-12.325, 4.985, -15.706], [-9.266, 1.882, -13.788], [-1.382, 5.538, -13.803], [-6.52, 3.198, -13.753], [-10.298, 4.421, -13.77], [-7.779, 5.601, -13.761], [-12.957, 3.047, -13.778], [-3.805, 4.216, -13.704], [-12.289, 5.309, -12.196], [-2.449, 2.008, -12.121], [-4.206, 6.091, -11.942], [-11.268, 1.652, -11.894], [-6.505, 1.382, -11.73], [-8.681, 4.642, -9.921], [-2.195, 3.093, -9.733], [-12.95, 4.568, -9.683], [-4.346, 4.665, -9.646], [-6.58, 3.131, -9.632], [-10.732, 3.074, -9.583], [-8.63, 5.979, -7.66], [-2.158, 1.556, -7.584], [-6.525, 1.527, -7.542], [-12.961, 0.05, -7.537], [-10.764, 1.474, -7.528], [-4.341, 0.077, -7.495], [0.0, 4.586, -5.405], [-8.647, 4.586, -5.405], [-4.324, 4.586, -5.405], [-10.809, 3.057, -5.405], [-6.486, 3.057, -5.405], [-2.162, 3.057, -5.405], [-10.809, 1.529, -3.243], [-6.486, 1.529, -3.243], [-2.162, 1.529, -3.243], [-8.647, 0.0, -3.243], [-4.324, 0.0, -3.243], [0.0, 0.0, -3.243], [-8.647, 4.586, -1.081], [-4.324, 4.586, -1.081], [0.0, 4.586, -1.081], [-6.486, 3.057, -1.081], [-2.162, 3.057, -1.081], [-10.809, 3.057, -1.081], [-6.486, 1.529, 1.081], [-2.162, 1.529, 1.081], [-10.809, 1.529, 1.081], [-4.324, 0.0, 1.081], [0.0, 0.0, 1.081], [-8.647, 0.0, 1.081], [-4.324, 4.586, 3.243], [0.0, 4.586, 3.243], [-8.647, 4.586, 3.243], [-2.162, 3.057, 3.243], [-10.809, 3.057, 3.243], [-6.486, 3.057, 3.243], [-2.162, 1.529, 5.405], [-10.809, 1.529, 5.405], [-6.486, 1.529, 5.405], [0.0, 0.0, 5.405], [-8.647, 0.0, 5.405], [-4.324, 0.0, 5.405], [-0.017, 4.543, 7.497], [-4.319, 4.574, 7.53], [-8.622, 4.571, 7.561], [-10.802, 3.086, 7.575], [-2.172, 3.008, 7.597], [-6.47, 3.013, 7.605], [-4.314, 0.281, 9.406], [-0.152, 0.068, 9.525], [-8.459, 0.099, 9.604], [-10.803, 1.398, 9.69], [-2.155, 1.676, 9.836], [-6.437, 1.707, 9.867], [-12.921, 4.388, 11.554], [-3.986, 4.882, 11.788], [-8.068, 4.816, 11.939], [-11.362, 1.99, 12.248], [-5.923, 5.464, 13.639], [-9.64, 3.365, 13.553], [-9.324, 0.526, 13.674], [-3.022, 0.621, 13.711], [-11.828, 5.624, 13.671], [-0.498, 1.76, 13.802], [-6.877, 1.897, 13.837], [-4.317, 2.942, 13.735], [-1.674, 4.259, 13.678], [-12.64, 3.677, 15.665], [-6.174, 3.684, 15.726], [-3.614, 4.879, 15.731], [-4.928, 1.171, 15.776], [-10.087, 4.896, 15.743], [-11.303, 1.32, 15.746], [-0.968, 6.08, 15.681], [-7.553, 6.087, 15.803], [-2.337, 2.426, 15.775], [-8.716, 2.471, 15.856], [-10.734, 3.074, 17.804], [-9.433, 0.629, 17.816], [-8.142, 4.285, 17.85], [-0.339, 1.847, 17.764], [-12.038, 5.522, 17.746], [-4.288, 3.061, 17.787], [-2.942, 0.623, 17.781], [-1.646, 4.266, 17.742], [-6.827, 1.838, 17.839], [-5.528, 5.522, 17.805], [-11.405, 1.229, 19.859], [-10.086, 4.915, 19.828], [-8.795, 2.454, 19.864], [-1.018, 6.117, 19.809], [-12.68, 3.688, 19.794], [-4.874, 1.254, 19.856], [-3.606, 4.898, 19.836], [-2.291, 2.469, 19.835], [-7.482, 6.14, 19.861], [-6.19, 3.676, 19.837], [-12.065, 5.516, 21.894], [-10.765, 3.091, 21.87], [-9.469, 0.622, 21.881], [-1.656, 4.306, 21.906], [-0.39, 1.846, 21.876], [-5.558, 5.524, 21.881], [-4.228, 3.117, 21.905], [-2.971, 0.632, 21.87], [-8.15, 4.306, 21.885], [-6.83, 1.866, 21.893]]}}, {"contact_face": "(111)", "contact_strains_percent": [5.5, -1.0], "area_angstrom2": 79.3, "formula": "Al66Te36Zn30", "electron_barrier_eV": 1.08, "hole_barrier_eV": 0.88, "interface_energy_J_per_m2": 0.8, "rough_electron_barriers_at_the_semiconductors_upper_and_lower_faces_from_the_field_in_its_middle_eV": [1.2, 0.96], "k_mesh": [4, 4, 1], "largest_force_eV_per_angstrom": 0.047, "relaxation_settled": true, "thickest_mixed_layer_angstrom": 0.1, "contact_atoms": 66, "contact_atoms_over_3.6_angstrom_from_the_semiconductors": 49, "structure_from_the_learned_potential": {"lattice_angstrom": [[4.324, 6.115, 0.0], [-8.647, 6.115, 0.0], [-2.659, 4.093, 39.267]], "species": ["Al", "Al", "Al", "Al", "Al", "Al", "Al", "Al", "Al", "Al", "Al", "Al", "Al", "Al", "Al", "Al", "Al", "Al", "Al", "Al", "Al", "Al", "Al", "Te", "Al", "Te", "Te", "Te", "Te", "Te", "Zn", "Zn", "Zn", "Zn", "Te", "Zn", "Te", "Zn", "Te", "Te", "Te", "Te", "Zn", "Zn", "Zn", "Te", "Te", "Te", "Zn", "Zn", "Zn", "Te", "Te", "Te", "Zn", "Zn", "Zn", "Te", "Te", "Te", "Zn", "Zn", "Zn", "Te", "Te", "Te", "Zn", "Zn", "Zn", "Te", "Te", "Te", "Zn", "Zn", "Zn", "Zn", "Te", "Te", "Te", "Zn", "Zn", "Zn", "Zn", "Te", "Zn", "Te", "Te", "Te", "Te", "Al", "Te", "Al", "Al", "Al", "Al", "Al", "Al", "Al", "Al", "Al", "Al", "Al", "Al", "Al", "Al", "Al", "Al", "Al", "Al", "Al", "Al", "Al", "Al", "Al", "Al", "Al", "Al", "Al", "Al", "Al", "Al", "Al", "Al", "Al", "Al", "Al", "Al", "Al", "Al", "Al", "Al", "Al"], "cartesian_positions_angstrom": [[-4.251, 11.846, -16.754], [-5.067, 9.093, -16.734], [-1.111, 4.606, -16.7], [1.647, 5.181, -16.705], [-2.279, 9.614, -16.702], [0.875, 2.38, -16.707], [-3.035, 6.84, -16.656], [-3.876, 4.08, -16.651], [-0.306, 7.421, -16.643], [-1.901, 1.827, -16.625], [-5.823, 6.29, -16.63], [-4.658, 7.568, -14.498], [-3.847, 10.255, -14.488], [-0.676, 2.951, -14.462], [0.049, 5.661, -14.427], [-2.691, 5.148, -14.39], [-7.467, 6.852, -14.391], [2.859, 6.253, -14.373], [2.036, 3.586, -14.365], [-5.44, 4.619, -14.316], [-1.926, 8.047, -14.3], [-3.473, 2.445, -14.299], [-4.294, 5.861, -12.127], [-6.316, 7.687, -11.952], [-0.046, 6.025, -11.871], [2.056, 7.673, -11.872], [-2.204, 7.576, -11.582], [-4.322, 10.884, -9.927], [-4.348, 4.58, -9.715], [0.038, 4.484, -9.698], [-2.197, 3.047, -9.664], [-6.284, 9.216, -9.67], [-2.307, 9.328, -9.551], [-4.314, 12.142, -7.629], [-6.497, 7.642, -7.578], [0.007, 6.118, -7.546], [2.175, 7.618, -7.556], [-4.331, 6.15, -7.528], [-2.158, 7.641, -7.545], [-4.324, 4.586, -5.405], [-4.324, 10.701, -5.405], [0.0, 4.586, -5.405], [-2.162, 9.172, -5.405], [-6.486, 9.172, -5.405], [-2.162, 3.057, -5.405], [-2.162, 7.643, -3.243], [-6.486, 7.643, -3.243], [-2.162, 1.529, -3.243], [-4.324, 6.115, -3.243], [-8.647, 6.115, -3.243], [0.0, 6.115, -3.243], [-4.324, 4.586, -1.081], [-4.324, 10.701, -1.081], [0.0, 4.586, -1.081], [-2.162, 9.172, -1.081], [-6.486, 9.172, -1.081], [-2.162, 3.057, -1.081], [-2.162, 7.643, 1.081], [-6.486, 7.643, 1.081], [-2.162, 1.529, 1.081], [-4.324, 6.115, 1.081], [-8.647, 6.115, 1.081], [0.0, 6.115, 1.081], [-4.324, 4.586, 3.243], [-4.324, 10.701, 3.243], [0.0, 4.586, 3.243], [-2.162, 9.172, 3.243], [-6.486, 9.172, 3.243], [-2.162, 3.057, 3.243], [-2.162, 7.643, 5.405], [-6.486, 7.643, 5.405], [-2.162, 1.529, 5.405], [-4.324, 6.115, 5.405], [-8.647, 6.115, 5.405], [0.0, 6.115, 5.405], [2.147, 3.138, 7.491], [-4.324, 4.54, 7.512], [-4.29, 10.67, 7.545], [-0.027, 4.606, 7.585], [-2.158, 3.006, 7.599], [-2.144, 9.07, 7.664], [-4.204, 6.185, 9.545], [4.197, 6.206, 9.569], [-6.478, 7.599, 9.593], [0.035, 6.245, 9.657], [-2.162, 1.662, 9.863], [-2.149, 7.698, 9.964], [-4.402, 4.38, 11.564], [-4.479, 10.904, 11.86], [-6.417, 8.868, 11.918], [0.305, 4.662, 12.007], [-2.097, 10.63, 13.388], [-2.127, 7.906, 13.463], [2.319, 6.222, 13.516], [0.603, 8.398, 13.518], [-1.038, 2.819, 13.538], [-7.636, 7.026, 13.637], [-3.061, 5.415, 13.623], [-4.907, 7.506, 13.678], [-2.594, 3.624, 15.69], [-1.003, 9.189, 15.692], [2.882, 4.716, 15.754], [-3.727, 8.726, 15.762], [0.155, 4.149, 15.757], [-7.361, 5.309, 15.792], [-1.746, 6.391, 15.797], [-0.589, 1.342, 15.817], [-4.62, 5.802, 15.789], [0.946, 6.899, 15.837], [-6.476, 8.134, 15.849], [-1.409, 4.738, 18.036], [-2.205, 1.984, 18.054], [1.354, 5.288, 18.058], [-3.388, 6.989, 17.995], [-4.157, 4.197, 18.017], [-0.64, 7.556, 18.047], [-5.333, 9.2, 18.098], [-6.148, 6.426, 18.038], [-2.576, 9.759, 18.059], [0.536, 2.545, 18.059], [4.08, 5.851, 18.065], [-3.001, 5.378, 20.281], [0.558, 8.692, 20.289], [-0.238, 5.89, 20.3], [-4.948, 7.548, 20.317], [-5.73, 4.8, 20.327], [-2.203, 8.132, 20.312], [1.742, 3.672, 20.356], [-7.692, 7.009, 20.306], [-4.144, 10.356, 20.342], [-0.999, 3.121, 20.315], [2.518, 6.447, 20.306]]}, "structure_relaxed_in_r2scan": {"lattice_angstrom": [[4.324, 6.115, 0.0], [-8.647, 6.115, 0.0], [-2.626, 4.163, 39.235]], "species": ["Al", "Al", "Al", "Al", "Al", "Al", "Al", "Al", "Al", "Al", "Al", "Al", "Al", "Al", "Al", "Al", "Al", "Al", "Al", "Al", "Al", "Al", "Al", "Te", "Al", "Te", "Te", "Te", "Te", "Te", "Zn", "Zn", "Zn", "Zn", "Te", "Zn", "Te", "Zn", "Te", "Te", "Te", "Te", "Zn", "Zn", "Zn", "Te", "Te", "Te", "Zn", "Zn", "Zn", "Te", "Te", "Te", "Zn", "Zn", "Zn", "Te", "Te", "Te", "Zn", "Zn", "Zn", "Te", "Te", "Te", "Zn", "Zn", "Zn", "Te", "Te", "Te", "Zn", "Zn", "Zn", "Zn", "Te", "Te", "Te", "Zn", "Zn", "Zn", "Zn", "Te", "Zn", "Te", "Te", "Te", "Te", "Al", "Te", "Al", "Al", "Al", "Al", "Al", "Al", "Al", "Al", "Al", "Al", "Al", "Al", "Al", "Al", "Al", "Al", "Al", "Al", "Al", "Al", "Al", "Al", "Al", "Al", "Al", "Al", "Al", "Al", "Al", "Al", "Al", "Al", "Al", "Al", "Al", "Al", "Al", "Al", "Al", "Al", "Al"], "cartesian_positions_angstrom": [[-4.251, 11.818, -16.733], [-5.076, 9.089, -16.719], [-1.086, 4.578, -16.7], [1.654, 5.161, -16.709], [-2.279, 9.585, -16.669], [0.863, 2.368, -16.723], [-3.056, 6.831, -16.674], [-3.869, 4.069, -16.64], [-0.305, 7.389, -16.638], [-1.906, 1.797, -16.636], [-5.84, 6.267, -16.654], [-4.65, 7.531, -14.519], [-3.874, 10.255, -14.444], [-0.641, 2.941, -14.478], [0.079, 5.642, -14.418], [-2.665, 5.163, -14.406], [-7.438, 6.85, -14.404], [2.876, 6.262, -14.397], [2.065, 3.577, -14.406], [-5.433, 4.632, -14.356], [-1.897, 8.025, -14.349], [-3.436, 2.441, -14.332], [-4.29, 5.911, -12.154], [-6.346, 7.674, -11.916], [-0.065, 6.046, -11.874], [2.02, 7.68, -11.854], [-2.199, 7.608, -11.591], [-4.326, 10.883, -9.926], [-4.351, 4.613, -9.742], [0.02, 4.5, -9.709], [-2.22, 3.053, -9.662], [-6.299, 9.225, -9.661], [-2.298, 9.34, -9.543], [-4.321, 12.141, -7.642], [-6.503, 7.639, -7.562], [0.007, 6.117, -7.563], [2.172, 7.621, -7.545], [-4.335, 6.151, -7.545], [-2.157, 7.644, -7.535], [-4.324, 4.586, -5.405], [-4.324, 10.701, -5.405], [0.0, 4.586, -5.405], [-2.162, 9.172, -5.405], [-6.486, 9.172, -5.405], [-2.162, 3.057, -5.405], [-2.162, 7.643, -3.243], [-6.486, 7.643, -3.243], [-2.162, 1.529, -3.243], [-4.324, 6.115, -3.243], [-8.647, 6.115, -3.243], [0.0, 6.115, -3.243], [-4.324, 4.586, -1.081], [-4.324, 10.701, -1.081], [0.0, 4.586, -1.081], [-2.162, 9.172, -1.081], [-6.486, 9.172, -1.081], [-2.162, 3.057, -1.081], [-2.162, 7.643, 1.081], [-6.486, 7.643, 1.081], [-2.162, 1.529, 1.081], [-4.324, 6.115, 1.081], [-8.647, 6.115, 1.081], [0.0, 6.115, 1.081], [-4.324, 4.586, 3.243], [-4.324, 10.701, 3.243], [0.0, 4.586, 3.243], [-2.162, 9.172, 3.243], [-6.486, 9.172, 3.243], [-2.162, 3.057, 3.243], [-2.162, 7.643, 5.405], [-6.486, 7.643, 5.405], [-2.162, 1.529, 5.405], [-4.324, 6.115, 5.405], [-8.647, 6.115, 5.405], [0.0, 6.115, 5.405], [2.157, 3.131, 7.509], [-4.326, 4.538, 7.51], [-4.284, 10.671, 7.54], [-0.018, 4.6, 7.572], [-2.156, 3.009, 7.602], [-2.143, 9.065, 7.67], [-4.206, 6.181, 9.543], [4.202, 6.21, 9.568], [-6.468, 7.609, 9.614], [0.049, 6.258, 9.629], [-2.152, 1.671, 9.842], [-2.142, 7.69, 9.94], [-4.432, 4.364, 11.599], [-4.433, 10.935, 11.877], [-6.378, 8.877, 11.952], [0.364, 4.658, 12.003], [-2.097, 10.642, 13.458], [-2.155, 7.895, 13.526], [2.288, 6.207, 13.524], [0.606, 8.374, 13.521], [-1.004, 2.814, 13.54], [-7.681, 7.021, 13.641], [-3.076, 5.398, 13.625], [-4.942, 7.467, 13.693], [-2.582, 3.606, 15.707], [-1.007, 9.166, 15.726], [2.874, 4.735, 15.79], [-3.759, 8.768, 15.738], [0.157, 4.145, 15.768], [-7.379, 5.336, 15.825], [-1.774, 6.341, 15.801], [-0.624, 1.358, 15.861], [-4.613, 5.766, 15.796], [0.922, 6.907, 15.843], [-6.518, 8.132, 15.861], [-1.405, 4.729, 18.023], [-2.204, 1.991, 18.055], [1.349, 5.303, 18.047], [-3.384, 7.0, 17.999], [-4.14, 4.176, 18.011], [-0.642, 7.536, 18.05], [-5.332, 9.211, 18.073], [-6.157, 6.438, 18.041], [-2.568, 9.762, 18.028], [0.536, 2.546, 18.067], [4.08, 5.861, 18.071], [-2.988, 5.405, 20.261], [0.564, 8.7, 20.287], [-0.221, 5.902, 20.296], [-4.938, 7.579, 20.3], [-5.712, 4.824, 20.314], [-2.188, 8.16, 20.281], [1.754, 3.691, 20.347], [-7.674, 7.031, 20.32], [-4.136, 10.372, 20.32], [-0.988, 3.117, 20.308], [2.523, 6.466, 20.296]]}}, {"contact_face": "(110)", "contact_strains_percent": [2.1, 2.1], "area_angstrom2": 105.8, "formula": "Al79Te50Zn44", "electron_barrier_eV": 0.99, "hole_barrier_eV": 0.97, "interface_energy_J_per_m2": 0.91, "rough_electron_barriers_at_the_semiconductors_upper_and_lower_faces_from_the_field_in_its_middle_eV": [0.9, 1.09], "k_mesh": [4, 2, 1], "largest_force_eV_per_angstrom": 0.038, "relaxation_settled": true, "thickest_mixed_layer_angstrom": 1.6, "contact_atoms": 79, "contact_atoms_over_3.6_angstrom_from_the_semiconductors": 60, "structure_from_the_learned_potential": {"lattice_angstrom": [[8.647, 0.0, 0.0], [0.0, 12.229, 0.0], [-3.108, -1.269, 39.63]], "species": ["Al", "Al", "Al", "Al", "Al", "Al", "Al", "Al", "Al", "Al", "Al", "Al", "Al", "Al", "Al", "Al", "Al", "Al", "Al", "Al", "Al", "Al", "Al", "Te", "Al", "Al", "Al", "Te", "Te", "Zn", "Te", "Te", "Te", "Zn", "Te", "Te", "Te", "Zn", "Zn", "Zn", "Zn", "Zn", "Te", "Te", "Te", "Te", "Zn", "Zn", "Te", "Te", "Te", "Te", "Zn", "Zn", "Zn", "Zn", "Te", "Te", "Te", "Te", "Zn", "Zn", "Zn", "Zn", "Te", "Te", "Te", "Te", "Zn", "Zn", "Zn", "Zn", "Te", "Te", "Te", "Te", "Zn", "Zn", "Zn", "Zn", "Te", "Te", "Te", "Te", "Zn", "Zn", "Zn", "Zn", "Te", "Te", "Te", "Te", "Zn", "Zn", "Zn", "Zn", "Zn", "Te", "Zn", "Te", "Te", "Te", "Zn", "Zn", "Te", "Zn", "Zn", "Zn", "Te", "Zn", "Te", "Te", "Zn", "Te", "Te", "Te", "Zn", "Te", "Al", "Zn", "Te", "Al", "Al", "Al", "Al", "Al", "Al", "Al", "Al", "Al", "Al", "Al", "Al", "Al", "Al", "Al", "Al", "Al", "Al", "Al", "Al", "Al", "Al", "Al", "Al", "Al", "Al", "Al", "Al", "Al", "Al", "Al", "Al", "Al", "Al", "Al", "Al", "Al", "Al", "Al", "Al", "Al", "Al", "Al", "Al", "Al", "Al", "Al", "Al", "Al", "Al", "Al", "Al"], "cartesian_positions_angstrom": [[1.879, 8.821, -17.06], [0.864, 11.549, -16.958], [7.65, 4.748, -16.884], [-0.032, 2.044, -16.86], [3.848, 3.468, -16.838], [4.715, 0.716, -16.827], [2.837, 6.105, -16.819], [5.698, 10.172, -16.835], [6.715, 7.514, -16.828], [8.191, 9.444, -15.642], [4.226, 8.136, -15.611], [0.452, 6.734, -15.523], [2.315, 1.288, -15.507], [5.363, 5.609, -15.437], [1.489, 4.026, -15.424], [6.137, 2.746, -15.36], [3.278, 10.867, -15.42], [7.058, 12.258, -15.396], [1.873, 8.758, -14.299], [0.82, 11.348, -14.22], [7.811, 4.66, -14.169], [3.832, 3.879, -14.071], [-0.021, 2.039, -14.007], [5.233, 11.103, -13.564], [4.623, 1.434, -13.273], [4.315, 5.814, -12.22], [8.401, 6.001, -12.011], [6.315, 7.654, -11.991], [2.198, 1.735, -11.954], [0.233, 11.991, -11.875], [2.073, 7.494, -11.865], [6.894, 1.696, -11.776], [4.276, 10.807, -9.899], [6.291, 9.163, -9.738], [4.377, 4.622, -9.75], [8.607, 10.562, -9.706], [0.061, 4.682, -9.677], [2.227, 3.09, -9.689], [2.243, 9.221, -9.644], [6.573, 3.135, -9.594], [4.294, 12.135, -7.636], [8.638, 12.207, -7.584], [2.155, 1.521, -7.582], [6.484, 7.661, -7.567], [6.464, 1.5, -7.555], [2.197, 7.637, -7.547], [4.355, 6.134, -7.531], [0.011, 6.192, -7.488], [0.0, 10.701, -5.405], [0.0, 4.586, -5.405], [4.324, 10.701, -5.405], [4.324, 4.586, -5.405], [2.162, 3.057, -5.405], [2.162, 9.172, -5.405], [6.486, 3.057, -5.405], [6.486, 9.172, -5.405], [2.162, 1.529, -3.243], [2.162, 7.643, -3.243], [6.486, 1.529, -3.243], [6.486, 7.643, -3.243], [4.324, 6.115, -3.243], [4.324, 0.0, -3.243], [0.0, 6.115, -3.243], [0.0, 0.0, -3.243], [4.324, 4.586, -1.081], [4.324, 10.701, -1.081], [0.0, 4.586, -1.081], [0.0, 10.701, -1.081], [6.486, 9.172, -1.081], [6.486, 3.057, -1.081], [2.162, 9.172, -1.081], [2.162, 3.057, -1.081], [6.486, 7.643, 1.081], [6.486, 1.529, 1.081], [2.162, 7.643, 1.081], [2.162, 1.529, 1.081], [0.0, 0.0, 1.081], [0.0, 6.115, 1.081], [4.324, 0.0, 1.081], [4.324, 6.115, 1.081], [0.0, 10.701, 3.243], [0.0, 4.586, 3.243], [4.324, 10.701, 3.243], [4.324, 4.586, 3.243], [2.162, 3.057, 3.243], [2.162, 9.172, 3.243], [6.486, 3.057, 3.243], [6.486, 9.172, 3.243], [2.162, 1.529, 5.405], [2.162, 7.643, 5.405], [6.486, 1.529, 5.405], [6.486, 7.643, 5.405], [4.324, 6.115, 5.405], [4.324, 0.0, 5.405], [0.0, 6.115, 5.405], [0.0, 0.0, 5.405], [6.49, 3.088, 7.501], [4.314, 10.658, 7.531], [2.177, 3.076, 7.544], [8.635, 10.685, 7.573], [0.008, 4.594, 7.575], [4.329, 4.598, 7.582], [2.145, 9.147, 7.573], [6.479, 9.128, 7.603], [6.488, 1.53, 9.613], [4.404, 12.155, 9.673], [8.617, 6.201, 9.67], [0.01, 12.238, 9.708], [2.216, 1.5, 9.725], [4.291, 6.104, 9.748], [2.158, 7.643, 9.766], [6.445, 7.656, 9.854], [6.359, 3.061, 11.73], [8.574, 4.524, 11.782], [4.512, 10.616, 11.81], [0.062, 10.691, 11.844], [2.264, 9.178, 11.945], [4.162, 4.614, 11.998], [2.067, 2.864, 12.041], [6.704, 8.934, 12.288], [6.278, 1.32, 13.694], [3.756, 0.184, 13.762], [1.362, 11.252, 14.202], [1.38, 1.749, 14.284], [2.56, 8.65, 14.415], [7.299, 7.572, 14.388], [8.313, 4.976, 14.465], [3.555, 6.051, 14.472], [8.002, 0.111, 15.72], [2.111, 4.094, 15.72], [6.948, 2.927, 15.776], [5.949, 5.52, 15.73], [4.94, 8.196, 15.718], [1.111, 6.817, 15.742], [3.97, 10.821, 15.853], [0.127, 9.514, 15.8], [3.246, 1.448, 16.087], [6.425, 10.301, 17.04], [0.666, 2.102, 17.122], [4.584, 3.526, 17.136], [7.353, 7.525, 17.126], [5.586, 0.74, 17.241], [2.529, 8.873, 17.183], [1.678, 11.625, 17.212], [3.554, 6.18, 17.227], [8.44, 4.813, 17.264], [3.077, 1.425, 18.728], [7.948, 0.087, 18.567], [4.046, 10.938, 18.61], [2.151, 4.127, 18.562], [6.95, 2.801, 18.588], [1.153, 6.87, 18.536], [5.986, 5.52, 18.545], [0.189, 9.592, 18.549], [4.981, 8.251, 18.498], [0.693, 2.139, 19.979], [5.505, 0.752, 19.993], [1.647, 11.618, 20.006], [8.386, 4.834, 20.014], [4.551, 3.476, 19.949], [7.399, 7.568, 19.873], [3.584, 6.188, 19.986], [6.458, 10.285, 19.875], [2.586, 8.926, 19.993], [6.946, 2.789, 21.396], [3.1, 1.448, 21.461], [7.894, 0.091, 21.348], [5.967, 5.494, 21.347], [2.164, 4.164, 21.383], [5.003, 8.256, 21.256], [1.175, 6.872, 21.292], [4.042, 10.96, 21.412], [0.191, 9.613, 21.389]]}, "structure_relaxed_in_r2scan": {"lattice_angstrom": [[8.647, 0.0, 0.0], [0.0, 12.229, 0.0], [-3.134, -1.258, 39.635]], "species": ["Al", "Al", "Al", "Al", "Al", "Al", "Al", "Al", "Al", "Al", "Al", "Al", "Al", "Al", "Al", "Al", "Al", "Al", "Al", "Al", "Al", "Al", "Al", "Te", "Al", "Al", "Al", "Te", "Te", "Zn", "Te", "Te", "Te", "Zn", "Te", "Te", "Te", "Zn", "Zn", "Zn", "Zn", "Zn", "Te", "Te", "Te", "Te", "Zn", "Zn", "Te", "Te", "Te", "Te", "Zn", "Zn", "Zn", "Zn", "Te", "Te", "Te", "Te", "Zn", "Zn", "Zn", "Zn", "Te", "Te", "Te", "Te", "Zn", "Zn", "Zn", "Zn", "Te", "Te", "Te", "Te", "Zn", "Zn", "Zn", "Zn", "Te", "Te", "Te", "Te", "Zn", "Zn", "Zn", "Zn", "Te", "Te", "Te", "Te", "Zn", "Zn", "Zn", "Zn", "Zn", "Te", "Zn", "Te", "Te", "Te", "Zn", "Zn", "Te", "Zn", "Zn", "Zn", "Te", "Zn", "Te", "Te", "Zn", "Te", "Te", "Te", "Zn", "Te", "Al", "Zn", "Te", "Al", "Al", "Al", "Al", "Al", "Al", "Al", "Al", "Al", "Al", "Al", "Al", "Al", "Al", "Al", "Al", "Al", "Al", "Al", "Al", "Al", "Al", "Al", "Al", "Al", "Al", "Al", "Al", "Al", "Al", "Al", "Al", "Al", "Al", "Al", "Al", "Al", "Al", "Al", "Al", "Al", "Al", "Al", "Al", "Al", "Al", "Al", "Al", "Al", "Al", "Al", "Al"], "cartesian_positions_angstrom": [[1.89, 8.806, -17.047], [0.898, 11.52, -16.98], [7.695, 4.733, -16.923], [-0.039, 2.012, -16.89], [3.857, 3.48, -16.874], [4.719, 0.731, -16.822], [2.841, 6.105, -16.854], [5.729, 10.158, -16.867], [6.745, 7.507, -16.879], [8.157, 9.458, -15.601], [4.27, 8.118, -15.617], [0.464, 6.771, -15.566], [2.312, 1.287, -15.52], [5.382, 5.578, -15.525], [1.499, 4.024, -15.468], [6.169, 2.738, -15.395], [3.279, 10.812, -15.434], [7.069, 12.244, -15.412], [1.84, 8.793, -14.279], [0.822, 11.359, -14.225], [7.856, 4.646, -14.193], [3.863, 3.925, -14.071], [0.001, 1.993, -13.989], [5.198, 11.147, -13.588], [4.596, 1.469, -13.324], [4.297, 5.807, -12.193], [8.384, 5.997, -12.028], [6.295, 7.65, -11.981], [2.21, 1.704, -11.905], [0.195, 12.009, -11.875], [2.062, 7.499, -11.863], [6.859, 1.698, -11.775], [4.274, 10.8, -9.883], [6.286, 9.159, -9.744], [4.364, 4.628, -9.724], [8.596, 10.569, -9.711], [0.052, 4.681, -9.679], [2.217, 3.089, -9.684], [2.229, 9.231, -9.647], [6.564, 3.138, -9.603], [4.292, 12.136, -7.644], [8.632, 12.212, -7.603], [2.154, 1.518, -7.567], [6.482, 7.665, -7.558], [6.458, 1.504, -7.549], [2.191, 7.644, -7.542], [4.35, 6.144, -7.531], [0.008, 6.192, -7.505], [0.0, 10.701, -5.405], [0.0, 4.586, -5.405], [4.324, 10.701, -5.405], [4.324, 4.586, -5.405], [2.162, 3.057, -5.405], [2.162, 9.172, -5.405], [6.486, 3.057, -5.405], [6.486, 9.172, -5.405], [2.162, 1.529, -3.243], [2.162, 7.643, -3.243], [6.486, 1.529, -3.243], [6.486, 7.643, -3.243], [4.324, 6.115, -3.243], [4.324, 0.0, -3.243], [0.0, 6.115, -3.243], [0.0, 0.0, -3.243], [4.324, 4.586, -1.081], [4.324, 10.701, -1.081], [0.0, 4.586, -1.081], [0.0, 10.701, -1.081], [6.486, 9.172, -1.081], [6.486, 3.057, -1.081], [2.162, 9.172, -1.081], [2.162, 3.057, -1.081], [6.486, 7.643, 1.081], [6.486, 1.529, 1.081], [2.162, 7.643, 1.081], [2.162, 1.529, 1.081], [0.0, 0.0, 1.081], [0.0, 6.115, 1.081], [4.324, 0.0, 1.081], [4.324, 6.115, 1.081], [0.0, 10.701, 3.243], [0.0, 4.586, 3.243], [4.324, 10.701, 3.243], [4.324, 4.586, 3.243], [2.162, 3.057, 3.243], [2.162, 9.172, 3.243], [6.486, 3.057, 3.243], [6.486, 9.172, 3.243], [2.162, 1.529, 5.405], [2.162, 7.643, 5.405], [6.486, 1.529, 5.405], [6.486, 7.643, 5.405], [4.324, 6.115, 5.405], [4.324, 0.0, 5.405], [0.0, 6.115, 5.405], [0.0, 0.0, 5.405], [6.493, 3.099, 7.508], [4.31, 10.667, 7.529], [2.177, 3.077, 7.555], [8.635, 10.691, 7.573], [0.014, 4.603, 7.572], [4.33, 4.603, 7.572], [2.142, 9.153, 7.587], [6.476, 9.137, 7.613], [6.486, 1.529, 9.605], [4.39, 12.164, 9.68], [8.61, 6.22, 9.668], [0.013, 12.238, 9.728], [2.205, 1.515, 9.733], [4.293, 6.112, 9.745], [2.161, 7.655, 9.779], [6.444, 7.664, 9.837], [6.36, 3.083, 11.707], [8.577, 4.55, 11.788], [4.518, 10.629, 11.804], [0.057, 10.701, 11.865], [2.259, 9.195, 11.954], [4.166, 4.617, 11.974], [2.073, 2.874, 12.069], [6.725, 8.901, 12.304], [6.32, 1.327, 13.671], [3.778, 0.235, 13.697], [1.4, 11.242, 14.232], [1.372, 1.725, 14.282], [2.55, 8.656, 14.435], [7.321, 7.551, 14.399], [8.335, 4.965, 14.474], [3.574, 6.068, 14.472], [8.003, 0.078, 15.774], [2.134, 4.077, 15.708], [6.974, 2.902, 15.792], [5.95, 5.513, 15.76], [4.939, 8.215, 15.741], [1.141, 6.792, 15.773], [3.944, 10.839, 15.813], [0.132, 9.499, 15.818], [3.244, 1.415, 16.054], [6.391, 10.296, 17.049], [0.672, 2.104, 17.123], [4.576, 3.492, 17.111], [7.362, 7.552, 17.149], [5.558, 0.722, 17.263], [2.56, 8.859, 17.212], [1.669, 11.634, 17.236], [3.546, 6.149, 17.229], [8.442, 4.81, 17.261], [3.082, 1.423, 18.695], [7.95, 0.085, 18.576], [4.058, 10.952, 18.602], [2.161, 4.111, 18.538], [6.934, 2.786, 18.578], [1.175, 6.864, 18.549], [5.969, 5.511, 18.57], [0.191, 9.594, 18.568], [4.985, 8.25, 18.537], [0.694, 2.129, 19.948], [5.482, 0.762, 20.009], [1.652, 11.642, 20.014], [8.384, 4.84, 20.004], [4.548, 3.453, 19.934], [7.402, 7.567, 19.899], [3.59, 6.194, 19.975], [6.451, 10.3, 19.883], [2.587, 8.93, 20.001], [6.952, 2.795, 21.359], [3.092, 1.46, 21.415], [7.89, 0.091, 21.327], [5.967, 5.504, 21.336], [2.161, 4.166, 21.342], [4.997, 8.235, 21.28], [1.166, 6.857, 21.288], [4.025, 10.96, 21.404], [0.188, 9.61, 21.392]]}}, {"contact_face": "(111)", "contact_strains_percent": [5.5, -1.0], "area_angstrom2": 79.3, "formula": "Al66Te39Zn33", "electron_barrier_eV": 1.2, "hole_barrier_eV": 0.76, "interface_energy_J_per_m2": 0.75, "k_mesh": [4, 4, 1], "largest_force_eV_per_angstrom": 0.058, "relaxation_settled": true, "thickest_mixed_layer_angstrom": 0.0, "contact_atoms": 66, "contact_atoms_over_3.6_angstrom_from_the_semiconductors": 50, "structure_from_the_learned_potential": {"lattice_angstrom": [[4.324, 6.115, 0.0], [-8.647, 6.115, 0.0], [-2.872, 2.063, 41.413]], "species": ["Al", "Al", "Al", "Al", "Al", "Al", "Al", "Al", "Al", "Al", "Al", "Al", "Al", "Al", "Al", "Al", "Al", "Al", "Al", "Al", "Al", "Al", "Te", "Te", "Te", "Te", "Te", "Te", "Zn", "Zn", "Zn", "Zn", "Zn", "Te", "Te", "Zn", "Te", "Te", "Te", "Te", "Zn", "Zn", "Zn", "Te", "Te", "Te", "Zn", "Zn", "Zn", "Te", "Te", "Te", "Zn", "Zn", "Zn", "Te", "Te", "Te", "Zn", "Zn", "Zn", "Te", "Te", "Te", "Zn", "Zn", "Zn", "Te", "Te", "Te", "Zn", "Zn", "Zn", "Zn", "Zn", "Te", "Zn", "Te", "Te", "Zn", "Te", "Te", "Te", "Zn", "Zn", "Zn", "Zn", "Zn", "Te", "Te", "Te", "Te", "Te", "Te", "Al", "Al", "Al", "Al", "Al", "Al", "Al", "Al", "Al", "Al", "Al", "Al", "Al", "Al", "Al", "Al", "Al", "Al", "Al", "Al", "Al", "Al", "Al", "Al", "Al", "Al", "Al", "Al", "Al", "Al", "Al", "Al", "Al", "Al", "Al", "Al", "Al", "Al", "Al", "Al", "Al", "Al", "Al", "Al"], "cartesian_positions_angstrom": [[-0.196, 5.022, -16.319], [-5.243, 4.502, -16.321], [2.569, 3.98, -16.267], [-0.666, 7.82, -16.257], [-5.747, 7.309, -16.186], [-2.524, 3.364, -16.184], [-3.73, 11.754, -16.177], [-2.941, 6.195, -16.181], [2.204, 6.738, -16.164], [-3.306, 8.962, -16.163], [0.181, 2.241, -16.115], [0.916, 7.927, -14.035], [1.348, 5.201, -14.032], [-3.644, 4.649, -13.998], [-4.464, 10.337, -13.98], [-6.245, 5.721, -13.986], [-6.775, 8.693, -13.95], [-4.096, 7.532, -13.928], [-1.25, 6.165, -13.925], [-1.598, 9.192, -13.925], [-0.887, 3.491, -13.883], [-4.467, 11.995, -11.954], [-2.32, 7.624, -11.82], [-1.865, 1.828, -11.823], [-6.558, 7.358, -11.618], [-4.295, 4.684, -9.915], [0.03, 4.796, -9.891], [-4.39, 10.61, -9.665], [-2.032, 9.262, -9.593], [1.95, 3.118, -9.542], [-2.104, 3.325, -9.52], [-4.306, 6.02, -7.643], [0.022, 6.082, -7.602], [-2.161, 1.555, -7.568], [-2.164, 7.616, -7.556], [4.296, 6.142, -7.523], [-6.477, 7.588, -7.528], [-4.324, 4.586, -5.405], [-4.324, 10.701, -5.405], [0.0, 4.586, -5.405], [-2.162, 9.172, -5.405], [-6.486, 9.172, -5.405], [-2.162, 3.057, -5.405], [-2.162, 7.643, -3.243], [-6.486, 7.643, -3.243], [-2.162, 1.529, -3.243], [-4.324, 6.115, -3.243], [-8.647, 6.115, -3.243], [0.0, 6.115, -3.243], [-4.324, 4.586, -1.081], [-4.324, 10.701, -1.081], [0.0, 4.586, -1.081], [-2.162, 9.172, -1.081], [-6.486, 9.172, -1.081], [-2.162, 3.057, -1.081], [-2.162, 7.643, 1.081], [-6.486, 7.643, 1.081], [-2.162, 1.529, 1.081], [-4.324, 6.115, 1.081], [-8.647, 6.115, 1.081], [0.0, 6.115, 1.081], [-4.324, 4.586, 3.243], [-4.324, 10.701, 3.243], [0.0, 4.586, 3.243], [-2.162, 9.172, 3.243], [-6.486, 9.172, 3.243], [-2.162, 3.057, 3.243], [-2.162, 7.643, 5.405], [-6.486, 7.643, 5.405], [-2.162, 1.529, 5.405], [-4.324, 6.115, 5.405], [-8.647, 6.115, 5.405], [0.0, 6.115, 5.405], [-2.18, 9.174, 7.542], [-6.476, 9.191, 7.542], [-4.33, 4.564, 7.56], [-2.15, 3.05, 7.561], [-4.318, 10.72, 7.584], [0.0, 4.591, 7.587], [-4.355, 6.133, 9.675], [-2.164, 7.59, 9.674], [-6.477, 7.68, 9.712], [2.159, 7.618, 9.718], [-4.295, 12.216, 9.782], [0.011, 6.033, 9.82], [2.22, 3.327, 11.67], [-2.374, 9.228, 11.693], [-2.039, 3.152, 11.75], [-4.394, 4.493, 11.822], [-4.293, 10.907, 12.055], [0.025, 4.681, 12.083], [-2.245, 7.36, 13.764], [-6.206, 7.936, 13.97], [1.98, 7.622, 13.973], [-4.477, 5.879, 14.11], [-5.227, 9.597, 16.027], [-1.612, 3.065, 16.071], [3.055, 6.151, 16.071], [0.199, 7.507, 16.074], [-2.478, 8.676, 16.101], [-4.491, 4.207, 16.126], [-1.96, 5.707, 16.136], [0.657, 4.643, 16.142], [0.9, 1.792, 16.181], [-7.313, 5.188, 16.182], [-4.176, 8.347, 18.266], [-3.333, 2.832, 18.307], [-6.477, 6.725, 18.325], [1.357, 6.182, 18.338], [1.77, 3.357, 18.326], [-3.769, 5.628, 18.326], [-1.45, 7.299, 18.338], [-0.69, 1.702, 18.398], [-1.788, 10.079, 18.423], [-0.954, 4.502, 18.463], [-4.55, 11.132, 18.462], [-3.502, 9.848, 20.644], [-8.165, 6.547, 20.637], [2.018, 7.674, 20.641], [-0.706, 8.768, 20.633], [-5.838, 8.214, 20.609], [0.07, 3.2, 20.655], [-2.725, 4.334, 20.62], [-5.428, 5.438, 20.633], [2.391, 4.885, 20.642], [-0.318, 6.012, 20.645], [-3.072, 7.114, 20.619], [-7.1, 5.263, 22.881], [1.164, 1.957, 22.917], [-1.603, 3.062, 22.927], [-4.375, 4.162, 22.932], [-5.17, 9.732, 22.91], [0.746, 4.721, 22.923], [-2.025, 5.796, 22.892], [-4.778, 6.946, 22.904], [3.076, 6.4, 22.913], [0.361, 7.507, 22.931], [-2.364, 8.608, 22.914]]}, "structure_relaxed_in_r2scan": {"lattice_angstrom": [[4.324, 6.115, 0.0], [-8.647, 6.115, 0.0], [-2.904, 2.173, 41.376]], "species": ["Al", "Al", "Al", "Al", "Al", "Al", "Al", "Al", "Al", "Al", "Al", "Al", "Al", "Al", "Al", "Al", "Al", "Al", "Al", "Al", "Al", "Al", "Te", "Te", "Te", "Te", "Te", "Te", "Zn", "Zn", "Zn", "Zn", "Zn", "Te", "Te", "Zn", "Te", "Te", "Te", "Te", "Zn", "Zn", "Zn", "Te", "Te", "Te", "Zn", "Zn", "Zn", "Te", "Te", "Te", "Zn", "Zn", "Zn", "Te", "Te", "Te", "Zn", "Zn", "Zn", "Te", "Te", "Te", "Zn", "Zn", "Zn", "Te", "Te", "Te", "Zn", "Zn", "Zn", "Zn", "Zn", "Te", "Zn", "Te", "Te", "Zn", "Te", "Te", "Te", "Zn", "Zn", "Zn", "Zn", "Zn", "Te", "Te", "Te", "Te", "Te", "Te", "Al", "Al", "Al", "Al", "Al", "Al", "Al", "Al", "Al", "Al", "Al", "Al", "Al", "Al", "Al", "Al", "Al", "Al", "Al", "Al", "Al", "Al", "Al", "Al", "Al", "Al", "Al", "Al", "Al", "Al", "Al", "Al", "Al", "Al", "Al", "Al", "Al", "Al", "Al", "Al", "Al", "Al", "Al", "Al"], "cartesian_positions_angstrom": [[-0.189, 4.997, -16.305], [-5.24, 4.454, -16.303], [2.569, 3.953, -16.263], [-0.653, 7.774, -16.247], [-5.728, 7.289, -16.174], [-2.5, 3.35, -16.186], [-3.739, 11.748, -16.182], [-2.954, 6.177, -16.186], [2.197, 6.718, -16.16], [-3.312, 8.934, -16.181], [0.194, 2.225, -16.155], [0.921, 7.972, -14.04], [1.365, 5.227, -14.022], [-3.613, 4.659, -13.98], [-4.42, 10.31, -13.977], [-6.238, 5.707, -14.001], [-6.772, 8.71, -13.978], [-4.074, 7.505, -13.944], [-1.235, 6.175, -13.963], [-1.589, 9.187, -13.946], [-0.851, 3.512, -13.912], [-4.509, 11.994, -11.977], [-2.296, 7.649, -11.829], [-1.861, 1.868, -11.84], [-6.598, 7.385, -11.654], [-4.313, 4.693, -9.903], [0.015, 4.8, -9.878], [-4.404, 10.625, -9.674], [-2.053, 9.286, -9.569], [1.938, 3.13, -9.525], [-2.121, 3.345, -9.5], [-4.314, 6.027, -7.648], [0.017, 6.087, -7.604], [-2.168, 1.559, -7.562], [-2.17, 7.619, -7.548], [4.288, 6.143, -7.537], [-6.486, 7.592, -7.522], [-4.324, 4.586, -5.405], [-4.324, 10.701, -5.405], [0.0, 4.586, -5.405], [-2.162, 9.172, -5.405], [-6.486, 9.172, -5.405], [-2.162, 3.057, -5.405], [-2.162, 7.643, -3.243], [-6.486, 7.643, -3.243], [-2.162, 1.529, -3.243], [-4.324, 6.115, -3.243], [-8.647, 6.115, -3.243], [0.0, 6.115, -3.243], [-4.324, 4.586, -1.081], [-4.324, 10.701, -1.081], [0.0, 4.586, -1.081], [-2.162, 9.172, -1.081], [-6.486, 9.172, -1.081], [-2.162, 3.057, -1.081], [-2.162, 7.643, 1.081], [-6.486, 7.643, 1.081], [-2.162, 1.529, 1.081], [-4.324, 6.115, 1.081], [-8.647, 6.115, 1.081], [0.0, 6.115, 1.081], [-4.324, 4.586, 3.243], [-4.324, 10.701, 3.243], [0.0, 4.586, 3.243], [-2.162, 9.172, 3.243], [-6.486, 9.172, 3.243], [-2.162, 3.057, 3.243], [-2.162, 7.643, 5.405], [-6.486, 7.643, 5.405], [-2.162, 1.529, 5.405], [-4.324, 6.115, 5.405], [-8.647, 6.115, 5.405], [0.0, 6.115, 5.405], [-2.185, 9.169, 7.55], [-6.48, 9.187, 7.548], [-4.334, 4.563, 7.558], [-2.154, 3.045, 7.57], [-4.32, 10.721, 7.582], [-0.003, 4.59, 7.583], [-4.368, 6.118, 9.69], [-2.174, 7.573, 9.674], [-6.484, 7.675, 9.715], [2.151, 7.605, 9.719], [-4.298, 12.208, 9.788], [0.002, 6.019, 9.83], [2.207, 3.332, 11.662], [-2.388, 9.221, 11.674], [-2.055, 3.147, 11.744], [-4.414, 4.477, 11.83], [-4.3, 10.896, 12.05], [0.008, 4.668, 12.079], [-2.304, 7.3, 13.82], [-6.194, 7.964, 14.015], [1.988, 7.568, 13.995], [-4.547, 5.84, 14.13], [-5.186, 9.593, 16.074], [-1.629, 3.025, 16.097], [3.056, 6.141, 16.136], [0.219, 7.484, 16.112], [-2.46, 8.698, 16.124], [-4.441, 4.17, 16.136], [-1.931, 5.674, 16.153], [0.66, 4.632, 16.165], [0.886, 1.828, 16.201], [-7.313, 5.213, 16.171], [-4.158, 8.35, 18.314], [-3.331, 2.83, 18.324], [-6.465, 6.724, 18.324], [1.35, 6.193, 18.356], [1.774, 3.346, 18.349], [-3.784, 5.641, 18.318], [-1.437, 7.303, 18.338], [-0.682, 1.68, 18.424], [-1.772, 10.096, 18.407], [-0.948, 4.492, 18.464], [-4.538, 11.134, 18.46], [-3.483, 9.853, 20.611], [-8.156, 6.537, 20.62], [2.009, 7.666, 20.613], [-0.691, 8.776, 20.614], [-5.824, 8.21, 20.59], [0.06, 3.202, 20.649], [-2.697, 4.315, 20.6], [-5.438, 5.436, 20.602], [2.389, 4.869, 20.627], [-0.323, 6.008, 20.64], [-3.066, 7.098, 20.6], [-7.092, 5.306, 22.872], [1.169, 1.991, 22.891], [-1.582, 3.1, 22.918], [-4.372, 4.221, 22.906], [-5.146, 9.769, 22.895], [0.742, 4.768, 22.918], [-2.006, 5.849, 22.895], [-4.769, 6.994, 22.883], [3.098, 6.451, 22.894], [0.384, 7.544, 22.91], [-2.389, 8.651, 22.895]]}}], "notes_on_the_results": {"notes": ["in cells 1, 2, 3 and 4 the two interfaces together are rich in the semiconductor's anions, as the search could choose among a face's endings and add atoms; a real contact with fewer to draw on could have another barrier", "the chemical potentials given are in the middle of the range that the two crystals allow; the search could add or remove atoms at those, as if from a reservoir, and the interface energy includes what that gained; had the two crystals been their only source, with pure elements left over, the same cells would give about 1.2 J/m², or less if those elements reacted in turn", "in 1 of its 4 cells the two crystals have mixed, so the interface isn't abrupt: the barrier there is that of the mixed layer found, and not of the contact's own crystal and face, and the interface energy includes the heat of that reaction, as far as this thin cell and short search let it go", "the calculated gap is 0.2 to 0.4 eV narrower than the measured one"]}, "run_times": ["structure search with the learned potential PET-MAD, 8 runs (130 to 187 atoms): 551 to 1,324 s each on 16 vCPUs (AMD EPYC, Intel Xeon).", "r²SCAN relaxation in our DFT code, 4 runs (132 to 173 atoms): 119 to 210 s each on 16 vCPUs (AMD EPYC).", "r²SCAN single point in our DFT code (135 atoms): 316 s on 16 vCPUs (AMD EPYC).", "r²SCAN single point in our DFT code, 3 runs (132 to 173 atoms): 152 to 179 s each on 16 vCPUs (AMD EPYC, Intel Xeon)."]}